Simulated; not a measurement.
{"formula": "Lu2Pt", "space_group": "Pnma", "property": "electric field gradients and quadrupole couplings", "method": {"name": "r²SCAN", "program": "dft", "known_error": "These runs use's own PAW data, which differ from the ground state's."}, "notes": ["The gradients are for atoms at rest. Vzz is the tensor's principal value of largest size. A coupling is the size of eQVzz/h, for the isotope's tabulated quadrupole moment Q (Stone, IAEA, INDC(NDS)-0833, 2021). A site's number counts its element's sites in the structure's order.", "Spin–orbit coupling is left out, which can move the gradients at and beside Lu and Pt. In our tests it moved some heavy elements' by next to nothing, and Bi's in Bi₂Se₃ by over half.", "We haven't compared a gradient at Pt with measurement, so the known error doesn't cover it."], "caution": "Some of these results are doubtful; see the notes after them.", "structure": {"cell": {"a": 6.954, "b": 4.663, "c": 8.55}, "sites": [["Lu", "4c", 0.0118, 0.25, 0.1687], ["Lu", "4c", 0.1445, 0.25, 0.5781], ["Pt", "4c", 0.2416, 0.25, 0.9035]], "relaxed_in": "r²SCAN", "starting_structure": "a calculated one from the Materials Project"}, "values": {"sites": {"Lu1": {"Vzz_1e21_V_per_m2": 5.41, "asymmetry": 0.52, "isotope": "175Lu", "quadrupole_coupling_size_MHz": 456, "highest_NQR_line_MHz": 95.0}, "Lu2": {"Vzz_1e21_V_per_m2": -7.52, "asymmetry": 0.62, "isotope": "175Lu", "quadrupole_coupling_size_MHz": 634, "highest_NQR_line_MHz": 130}, "Pt": {"Vzz_1e21_V_per_m2": 15.4, "asymmetry": 0.73, "Vzz_axis": "at 28° to its shortest bond (to Lu)"}}}, "ground_state": {"method": "r²SCAN", "program": "dft", "energy_above_hull_meV_per_atom": 0, "magnetic_order": "none"}, "notes_on_the_results": {"notes": ["By Löwdin's projections in the DFT code, Pt's d orbitals hold 8.92 electrons, and dxy + dx²−y² − (dxz + dyz)/2 − dz² is −0.02, with z along the axis of Vzz. These counts move charge from anions to cations, so they compare only between sites with like neighbours, and to about 0.03 electron. A positive imbalance makes Vzz more positive, but uneven p orbitals, which aren't counted, often outweigh it.", "The gradient at Pt is what is left of large parts that cancel.", "At Lu1 and Lu2, a coarser mesh of k-points may change the gradient by up to a quarter, or by 0.04 × 10²¹ V/m² where it is small."]}, "run_times": {"this_property": ["r²SCAN single point with electric field gradients (12 atoms, 700 k-points): 1.9 min on 4 vCPUs (Intel Xeon).", "r²SCAN single point with electric field gradients on a coarser k-mesh as a check (12 atoms, 320 k-points): 36 s on 4 vCPUs (Intel Xeon).", "r²SCAN single point (12 atoms, 320 k-points): 45 s on 16 vCPUs (Intel Xeon).", "Together these used 22 vCPU-minutes."]}}